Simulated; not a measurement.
{"material": "Ta on AlGaN₂(0001)", "family": "contacts to nitride semiconductors", "design": {"semiconductor": "AlGaN2", "face": "(0001)", "contact": "Ta"}, "name": "Ta on AlGaN₂(0001)", "semiconductor": "AlGaN2", "semiconductor_face": "(0001)", "contact": "Ta", "contact_structure": "bcc", "contact_space_group": "Im-3m", "spin": "none, so any magnetic order is left out", "terminating_element": null, "segregated_element": null, "method": "Periodic cells of alternating semiconductor and contact, each with two interfaces and its own orientation of the contact, which takes the strain. The learned potential PET-MAD chose each cell's endings and arrangement. Our DFT code then relaxed all but the semiconductor's middle in r²SCAN (PAW, 480 eV). A barrier joins r²SCAN's Fermi level to the bulk's HSE06 band edges through the electrostatic potential in that middle, with spin–orbit coupling in the valence edge. It is the named face's, and the interface energy is the mean of that face's and the opposite one's. The interface energy is against the bulk semiconductor and the strained contact, whose strain energy is the learned potential's, at the chemical potentials given, which are in the middle of any range that is left free, and against the pure element for any added atoms. That with no reservoir has each cell at the potentials that favour it least, of those that the two crystals allow with the difference between the two mixed elements held as given. A relaxation has settled once its forces are under 0.12 eV/Å and the next step promises under 0.03 eV, or once they are under 0.35 eV/Å and two steps have gained under 0.03 eV.", "check_against_measurements": {"summary": "This method failed its comparison with measurements on such contacts. Against published electron barriers of 13 contacts on GaN and AlN, it was 1.16 eV off (root mean square), though studies of n-type and p-type layers differ by more than that among themselves. Within one study, the difference between two contacts was 1.00 eV off, which is worse than the 0.42 eV of predicting none. AlGaN₂, BN, most compounds and interface energies are unchecked. That comparison came before the search was made to favour stoichiometric faces, and a rerun of most of its cases was still worse than predicting none. The calculated gaps of GaN and AlN are 3.15 and 5.61 eV, against a measured 3.43 (Liu et al., MRS Proceedings) and 6.02 (Physical Review B 82, 075208, 2010). So these values are this method's, and aren't known to be a real contact's.", "properties": {}}, "notes": ["across this face the ordered alloy is a stack of pure planes, and each face is tried with only three of its four endings, so which parent compound's layer the contact meets, and a surplus of up to a plane, needn't be a preference", "on this polar face the barrier is rough, as the potential's slope in the semiconductor's middle is followed in a straight line to the face", "every interface is clean and at 0 K; the search lets the outer 3 to 4 Å of each crystal mix, which for a reactive metal can take up most or all of the contact, as that may be only 11 Å thick", "the search is short and can miss the lowest arrangement, and the barriers have no image lowering or band bending", "the k-mesh is shifted to leave out the zone's centre, so states at a band's very edge aren't sampled; a negative barrier means that the Fermi level lies in the band, and its size is rough", "VASP supplied the band edges' small steps from the k-mesh to the true extrema, and the spin–orbit shift", "the two mixed elements' chemical potentials differ as the energies of formation of AlN and GaN do, or as nearly as the contact allows", "in choosing the cells, any more or less N than a stoichiometric face has was priced at whichever end of the semiconductor's range of chemical potentials favours it least", "AlGaN₂ is an ordered crystal, which stands for the alloy with equal parts", "the search could add or remove outer atoms, so the element that meets the contact needn't be the one that usually ends this face"], "caution": "Some of these results are doubtful; see the notes after them.", "electron_barrier_eV": 1.55, "hole_barrier_eV": 2.63, "hse06_band_gap_eV": 4.18, "interface_energy_J_per_m2": -0.74, "interface_energy_with_no_reservoir_J_per_m2": 0.04, "values_are": "means over the cells", "cells_without_a_result": 0, "barrier_standard_error_eV": 0.16, "barrier_standard_error_is": "from the 0.27 eV by which such a contact's cells usually scatter", "chemical_potentials_against_the_elements_eV": {"Al": -2.6, "Ga": -0.65, "N": -0.65, "Ta": 0.0}, "cells": [{"contact_face": "(110)", "contact_strains_percent": [2.0, -4.8], "area_angstrom2": 60.0, "formula": "Al28Ga35N72Ta46", "electron_barrier_eV": 1.58, "hole_barrier_eV": 2.6, "interface_energy_J_per_m2": -0.67, "rough_electron_barrier_at_the_opposite_face_eV": 1.24, "k_mesh": [6, 2, 1], "largest_force_eV_per_angstrom": 0.031, "relaxation_settled": true, "thickest_mixed_layer_angstrom": 1.0, "contact_atoms": 46, "contact_atoms_over_3.6_angstrom_from_the_semiconductors": 24, "structure_from_the_learned_potential": {"lattice_angstrom": [[0.0, 5.448, 0.0], [-11.009, -2.724, 0.0], [5.019, -0.16, 38.068]], "species": ["Ta", "Ta", "Ta", "Ta", "Ta", "Ta", "Ta", "Ta", "N", "N", "Ta", "Ta", "Ta", "Ta", "Ta", "Ta", "Ta", "N", "N", "N", "N", "N", "N", "N", "Ga", "Ga", "Ga", "Ga", "Ga", "Ga", "Ga", "N", "N", "N", "N", "N", "N", "N", "Al", "Al", "Al", "Al", "Al", "Al", "Al", "N", "N", "N", "N", "N", "N", "N", "Ga", "Ga", "Ga", "Ga", "Ga", "Ga", "Ga", "N", "N", "N", "N", "N", "N", "N", "Al", "Al", "Al", "Al", "Al", "Al", "Al", "N", "N", "N", "N", "N", "N", "N", "Ga", "Ga", "Ga", "Ga", "Ga", "Ga", "Ga", "N", "N", "N", "N", "N", "N", "N", "Al", "Al", "Al", "Al", "Al", "Al", "Al", "N", "N", "N", "N", "N", "N", "N", "Ga", "Ga", "Ga", "Ga", "Ga", "Ga", "Ga", "N", "N", "N", "N", "N", "N", "N", "Al", "Al", "Al", "Al", "Al", "Al", "Al", "N", "N", "N", "N", "N", "N", "N", "Ga", "Ga", "Ga", "Ga", "Ga", "Ga", "Ga", "N", "N", "N", "N", "N", "N", "N", "Ta", "Ta", "Ta", "Ta", "Ta", "Ta", "Ta", "Ta", "Ta", "Ta", "Ta", "Ta", "Ta", "Ta", "Ta", "Ta", "Ta", "Ta", "Ta", "Ta", "Ta", "Ta", "Ta", "Ta", "Ta", "Ta", "Ta", "Ta", "Ta", "Ta", "Ta"], "cartesian_positions_angstrom": [[-3.026, 2.428, -15.132], [-9.794, -1.912, -15.102], [-0.112, 3.236, -15.075], [-4.382, -0.691, -15.13], [-7.07, -1.337, -15.022], [-5.733, 1.659, -15.006], [-8.429, 1.12, -14.982], [-1.594, 0.087, -14.901], [-3.141, 3.842, -13.443], [-1.496, 0.574, -12.855], [-1.584, 2.585, -12.712], [-10.685, 2.496, -12.595], [-3.511, 0.287, -12.583], [-4.84, 2.968, -12.604], [-9.245, -0.297, -12.615], [-7.778, 2.68, -12.51], [-6.384, 0.025, -12.508], [-1.57, 2.735, -10.614], [-3.18, 0.031, -10.541], [-10.978, 2.675, -10.536], [-9.436, -0.034, -10.553], [-4.714, 2.766, -10.526], [-7.85, 2.696, -10.464], [-6.31, 0.021, -10.458], [-1.587, 4.55, -9.901], [-0.011, 1.791, -9.894], [-3.138, 1.853, -9.859], [-9.427, 1.766, -9.827], [-7.873, -0.924, -9.82], [-4.723, -0.883, -9.818], [-6.256, 1.834, -9.808], [-1.578, 4.54, -7.944], [-0.005, 1.812, -7.942], [-3.143, 1.824, -7.92], [-9.436, 1.802, -7.898], [-7.868, -0.914, -7.89], [-4.718, -0.902, -7.889], [-6.281, 1.82, -7.881], [-0.008, 5.445, -7.328], [-1.57, 2.729, -7.326], [-3.138, 0.006, -7.317], [-9.447, -0.011, -7.304], [-7.865, 2.717, -7.296], [-6.292, 0.0, -7.294], [-4.709, 2.73, -7.295], [-9.443, -0.004, -5.432], [-6.294, 0.0, -5.425], [-7.867, 2.722, -5.426], [-3.143, 0.004, -5.44], [-4.715, 2.726, -5.425], [-0.004, 0.001, -5.448], [-1.572, 2.727, -5.447], [-11.014, -0.91, -4.752], [-7.867, -0.908, -4.747], [-9.442, 1.815, -4.752], [-4.715, -0.904, -4.749], [-6.291, 1.818, -4.746], [-1.573, 4.541, -4.754], [-3.141, 1.818, -4.751], [-11.009, -0.908, -2.798], [-7.864, -0.908, -2.798], [-9.436, 1.816, -2.798], [-4.718, -0.908, -2.798], [-6.291, 1.816, -2.798], [-1.573, 4.54, -2.798], [-3.145, 1.816, -2.798], [-9.436, 0.0, -2.226], [-6.291, 0.0, -2.226], [-7.864, 2.724, -2.226], [-3.145, 0.0, -2.226], [-4.718, 2.724, -2.226], [0.0, 0.0, -2.226], [-1.573, 2.724, -2.226], [-9.436, 0.0, -0.334], [-6.291, 0.0, -0.334], [-7.864, 2.724, -0.334], [-3.145, 0.0, -0.334], [-4.718, 2.724, -0.334], [0.0, 0.0, -0.334], [-1.573, 2.724, -0.334], [-11.009, -0.908, 0.334], [-7.864, -0.908, 0.334], [-9.436, 1.816, 0.334], [-4.718, -0.908, 0.334], [-6.291, 1.816, 0.334], [-1.573, 4.54, 0.334], [-3.145, 1.816, 0.334], [-11.009, -0.908, 2.3], [-7.864, -0.908, 2.3], [-9.436, 1.816, 2.3], [-4.718, -0.908, 2.3], [-6.291, 1.816, 2.3], [-1.573, 4.54, 2.3], [-3.145, 1.816, 2.3], [-9.436, 0.0, 2.872], [-6.291, 0.0, 2.872], [-7.864, 2.724, 2.872], [-3.145, 0.0, 2.872], [-4.718, 2.724, 2.872], [0.0, 0.0, 2.872], [-1.573, 2.724, 2.872], [-9.438, -0.0, 4.772], [-6.292, 0.002, 4.771], [-7.865, 2.725, 4.772], [-3.146, 0.001, 4.772], [-4.719, 2.726, 4.771], [-0.001, -0.0, 4.773], [-1.573, 2.724, 4.772], [-11.01, -0.908, 5.424], [-7.864, -0.907, 5.423], [-9.437, 1.816, 5.424], [-4.719, -0.905, 5.422], [-6.291, 1.818, 5.422], [-1.574, 4.54, 5.424], [-3.146, 1.818, 5.423], [-6.29, 1.82, 7.397], [-4.716, -0.903, 7.398], [-7.862, -0.907, 7.399], [-3.144, 1.819, 7.399], [-9.436, 1.813, 7.402], [-1.574, 4.538, 7.401], [-0.001, 1.811, 7.402], [-4.718, 2.73, 7.948], [-6.29, 0.005, 7.948], [-3.144, 0.004, 7.951], [-7.862, 2.725, 7.95], [-1.572, 2.723, 7.955], [-9.437, -0.004, 7.952], [-11.009, 2.718, 7.954], [-4.718, 2.742, 9.855], [-6.291, 0.015, 9.856], [-3.143, 0.009, 9.862], [-7.864, 2.725, 9.859], [-9.439, -0.013, 9.862], [-1.572, 2.719, 9.868], [-11.011, 2.708, 9.866], [-3.156, 1.827, 10.494], [-4.721, -0.89, 10.493], [-6.284, 1.83, 10.497], [-1.58, 4.535, 10.498], [-11.009, -0.926, 10.494], [-9.431, 1.804, 10.492], [-7.855, -0.906, 10.493], [-7.8, -0.907, 12.444], [-6.23, 1.87, 12.452], [-4.699, -0.834, 12.453], [-9.395, 1.759, 12.443], [-3.182, 1.864, 12.465], [-0.005, 1.734, 12.457], [-1.615, 4.514, 12.473], [-3.092, 0.092, 13.438], [-1.47, 2.714, 13.44], [-4.711, 2.844, 13.487], [-6.292, 0.064, 13.494], [-10.91, 2.626, 13.496], [-7.836, 2.715, 13.49], [-9.384, -0.08, 13.49], [-0.049, 3.267, 15.844], [-8.242, 1.086, 15.84], [-9.629, -1.89, 15.85], [-6.868, -1.381, 15.87], [-1.459, 0.176, 15.889], [-5.519, 1.652, 15.916], [-4.167, -0.698, 15.947], [-2.812, 2.463, 15.954], [-2.062, 3.999, 18.284], [-0.691, 1.63, 18.251], [-4.826, 3.286, 18.296], [-3.439, 0.91, 18.299], [-7.588, 2.622, 18.254], [-6.21, 0.225, 18.274], [-10.328, 1.962, 18.242], [-8.953, -0.426, 18.248], [-2.761, 2.46, 20.676], [-1.376, 0.06, 20.656], [-5.512, 1.796, 20.655], [-4.132, -0.578, 20.675], [-8.238, 1.094, 20.63], [-6.895, -1.288, 20.665], [0.003, 3.103, 20.638], [-9.636, -2.007, 20.593]]}, "structure_relaxed_in_r2scan": {"lattice_angstrom": [[0.0, 5.448, 0.0], [-11.009, -2.724, 0.0], [4.972, -0.078, 38.098]], "species": ["Ta", "Ta", "Ta", "Ta", "Ta", "Ta", "Ta", "Ta", "N", "N", "Ta", "Ta", "Ta", "Ta", "Ta", "Ta", "Ta", "N", "N", "N", "N", "N", "N", "N", "Ga", "Ga", "Ga", "Ga", "Ga", "Ga", "Ga", "N", "N", "N", "N", "N", "N", "N", "Al", "Al", "Al", "Al", "Al", "Al", "Al", "N", "N", "N", "N", "N", "N", "N", "Ga", "Ga", "Ga", "Ga", "Ga", "Ga", "Ga", "N", "N", "N", "N", "N", "N", "N", "Al", "Al", "Al", "Al", "Al", "Al", "Al", "N", "N", "N", "N", "N", "N", "N", "Ga", "Ga", "Ga", "Ga", "Ga", "Ga", "Ga", "N", "N", "N", "N", "N", "N", "N", "Al", "Al", "Al", "Al", "Al", "Al", "Al", "N", "N", "N", "N", "N", "N", "N", "Ga", "Ga", "Ga", "Ga", "Ga", "Ga", "Ga", "N", "N", "N", "N", "N", "N", "N", "Al", "Al", "Al", "Al", "Al", "Al", "Al", "N", "N", "N", "N", "N", "N", "N", "Ga", "Ga", "Ga", "Ga", "Ga", "Ga", "Ga", "N", "N", "N", "N", "N", "N", "N", "Ta", "Ta", "Ta", "Ta", "Ta", "Ta", "Ta", "Ta", "Ta", "Ta", "Ta", "Ta", "Ta", "Ta", "Ta", "Ta", "Ta", "Ta", "Ta", "Ta", "Ta", "Ta", "Ta", "Ta", "Ta", "Ta", "Ta", "Ta", "Ta", "Ta", "Ta"], "cartesian_positions_angstrom": [[-3.032, 2.368, -15.099], [-9.781, -1.995, -15.095], [-0.094, 3.113, -15.042], [-4.417, -0.702, -15.133], [-7.089, -1.378, -15.017], [-5.749, 1.653, -14.988], [-8.417, 1.05, -14.966], [-1.595, -0.036, -14.875], [-3.139, 3.86, -13.494], [-1.492, 0.488, -12.8], [-1.579, 2.489, -12.764], [-10.676, 2.472, -12.592], [-3.536, 0.292, -12.583], [-4.862, 3.031, -12.616], [-9.24, -0.392, -12.626], [-7.74, 2.692, -12.477], [-6.412, 0.014, -12.521], [-1.571, 2.746, -10.59], [-3.179, 0.038, -10.517], [-10.967, 2.677, -10.508], [-9.436, -0.024, -10.549], [-4.721, 2.762, -10.515], [-7.845, 2.689, -10.434], [-6.312, 0.026, -10.442], [-1.585, 4.551, -9.909], [-0.013, 1.804, -9.912], [-3.134, 1.865, -9.878], [-9.424, 1.768, -9.818], [-7.876, -0.919, -9.839], [-4.729, -0.881, -9.839], [-6.248, 1.828, -9.809], [-1.579, 4.545, -7.927], [-0.006, 1.814, -7.924], [-3.144, 1.829, -7.904], [-9.434, 1.801, -7.872], [-7.87, -0.911, -7.873], [-4.719, -0.903, -7.874], [-6.281, 1.821, -7.858], [-0.008, 5.448, -7.335], [-1.57, 2.732, -7.334], [-3.142, 0.01, -7.328], [-9.447, -0.013, -7.308], [-7.863, 2.721, -7.302], [-6.293, -0.001, -7.302], [-4.709, 2.732, -7.301], [-9.441, -0.004, -5.419], [-6.293, -0.001, -5.414], [-7.865, 2.722, -5.414], [-3.142, 0.005, -5.43], [-4.714, 2.726, -5.413], [-0.003, 0.002, -5.436], [-1.57, 2.728, -5.436], [-11.014, -0.91, -4.76], [-7.866, -0.909, -4.755], [-9.442, 1.815, -4.76], [-4.714, -0.904, -4.758], [-6.289, 1.817, -4.755], [-1.572, 4.542, -4.763], [-3.14, 1.818, -4.76], [-11.009, -0.908, -2.798], [-7.864, -0.908, -2.798], [-9.436, 1.816, -2.798], [-4.718, -0.908, -2.798], [-6.291, 1.816, -2.798], [-1.573, 4.54, -2.798], [-3.145, 1.816, -2.798], [-9.436, 0.0, -2.226], [-6.291, 0.0, -2.226], [-7.864, 2.724, -2.226], [-3.145, 0.0, -2.226], [-4.718, 2.724, -2.226], [0.0, 0.0, -2.226], [-1.573, 2.724, -2.226], [-9.436, 0.0, -0.334], [-6.291, 0.0, -0.334], [-7.864, 2.724, -0.334], [-3.145, 0.0, -0.334], [-4.718, 2.724, -0.334], [0.0, 0.0, -0.334], [-1.573, 2.724, -0.334], [-11.009, -0.908, 0.334], [-7.864, -0.908, 0.334], [-9.436, 1.816, 0.334], [-4.718, -0.908, 0.334], [-6.291, 1.816, 0.334], [-1.573, 4.54, 0.334], [-3.145, 1.816, 0.334], [-11.009, -0.908, 2.3], [-7.864, -0.908, 2.3], [-9.436, 1.816, 2.3], [-4.718, -0.908, 2.3], [-6.291, 1.816, 2.3], [-1.573, 4.54, 2.3], [-3.145, 1.816, 2.3], [-9.436, 0.0, 2.872], [-6.291, 0.0, 2.872], [-7.864, 2.724, 2.872], [-3.145, 0.0, 2.872], [-4.718, 2.724, 2.872], [0.0, 0.0, 2.872], [-1.573, 2.724, 2.872], [-9.436, -0.002, 4.764], [-6.291, -0.0, 4.763], [-7.864, 2.723, 4.764], [-3.144, -0.0, 4.764], [-4.717, 2.724, 4.764], [0.001, -0.002, 4.764], [-1.571, 2.723, 4.764], [-11.008, -0.91, 5.431], [-7.863, -0.909, 5.429], [-9.435, 1.814, 5.431], [-4.718, -0.907, 5.428], [-6.29, 1.816, 5.429], [-1.572, 4.538, 5.43], [-3.145, 1.816, 5.429], [-6.289, 1.818, 7.388], [-4.717, -0.905, 7.387], [-7.861, -0.91, 7.389], [-3.145, 1.816, 7.389], [-9.435, 1.811, 7.391], [-1.572, 4.536, 7.39], [0.002, 1.81, 7.392], [-4.717, 2.728, 7.963], [-6.29, 0.002, 7.965], [-3.144, 0.0, 7.964], [-7.863, 2.723, 7.968], [-1.57, 2.72, 7.967], [-9.434, -0.006, 7.97], [-11.007, 2.716, 7.97], [-4.716, 2.738, 9.856], [-6.29, 0.009, 9.857], [-3.141, 0.005, 9.859], [-7.863, 2.723, 9.859], [-9.434, -0.015, 9.862], [-1.569, 2.715, 9.862], [-11.008, 2.705, 9.864], [-3.149, 1.822, 10.514], [-4.718, -0.892, 10.518], [-6.287, 1.826, 10.52], [-1.577, 4.53, 10.521], [-11.005, -0.927, 10.52], [-9.428, 1.8, 10.527], [-7.855, -0.911, 10.532], [-7.785, -0.931, 12.47], [-6.226, 1.856, 12.466], [-4.683, -0.83, 12.47], [-9.373, 1.747, 12.466], [-3.154, 1.864, 12.473], [0.025, 1.746, 12.468], [-1.59, 4.514, 12.475], [-3.047, 0.08, 13.491], [-1.43, 2.712, 13.488], [-4.686, 2.823, 13.459], [-6.274, 0.053, 13.537], [-10.879, 2.64, 13.519], [-7.821, 2.699, 13.558], [-9.344, -0.085, 13.554], [-0.04, 3.257, 15.883], [-8.258, 1.112, 15.928], [-9.634, -1.883, 15.909], [-6.901, -1.337, 15.945], [-1.452, 0.192, 15.902], [-5.551, 1.695, 15.96], [-4.204, -0.642, 15.98], [-2.856, 2.501, 15.943], [-2.09, 4.008, 18.332], [-0.727, 1.646, 18.314], [-4.818, 3.272, 18.348], [-3.45, 0.898, 18.35], [-7.597, 2.627, 18.322], [-6.216, 0.224, 18.338], [-10.355, 1.978, 18.305], [-8.979, -0.429, 18.324], [-2.786, 2.464, 20.716], [-1.41, 0.086, 20.698], [-5.545, 1.804, 20.695], [-4.165, -0.586, 20.716], [-8.267, 1.096, 20.69], [-6.929, -1.283, 20.718], [-0.03, 3.142, 20.68], [-9.664, -1.994, 20.652]]}}, {"contact_face": "(110)", "contact_strains_percent": [1.3, -2.6], "area_angstrom2": 68.5, "formula": "Al32Ga32N74Ta52", "electron_barrier_eV": 1.73, "hole_barrier_eV": 2.45, "interface_energy_J_per_m2": -0.64, "rough_electron_barrier_at_the_opposite_face_eV": 1.15, "k_mesh": [6, 2, 1], "largest_force_eV_per_angstrom": 0.101, "relaxation_settled": true, "thickest_mixed_layer_angstrom": 1.0, "contact_atoms": 52, "contact_atoms_over_3.6_angstrom_from_the_semiconductors": 28, "structure_from_the_learned_potential": {"lattice_angstrom": [[0.0, 5.448, 0.0], [-12.582, 0.0, 0.0], [-2.635, 0.143, 35.464]], "species": ["Ta", "Ta", "Ta", "Ta", "Ta", "Ta", "Ta", "Ta", "Ta", "N", "N", "Ta", "Ta", "Ta", "Ta", "Ta", "Ta", "Ta", "Ta", "N", "N", "N", "N", "N", "N", "N", "N", "Ga", "Ga", "Ga", "Ga", "Ga", "Ga", "Ga", "Ga", "N", "N", "N", "N", "N", "N", "N", "N", "Al", "Al", "Al", "Al", "Al", "Al", "Al", "Al", "N", "N", "N", "N", "N", "N", "N", "N", "Ga", "Ga", "Ga", "Ga", "Ga", "Ga", "Ga", "Ga", "N", "N", "N", "N", "N", "N", "N", "N", "Al", "Al", "Al", "Al", "Al", "Al", "Al", "Al", "N", "N", "N", "N", "N", "N", "N", "N", "Ga", "Ga", "Ga", "Ga", "Ga", "Ga", "Ga", "Ga", "N", "N", "N", "N", "N", "N", "N", "N", "Al", "Al", "Al", "Al", "Al", "Al", "Al", "Al", "N", "N", "N", "N", "N", "N", "N", "N", "Ga", "Ga", "Ga", "Ga", "Ga", "Ga", "Ga", "Ga", "Al", "N", "N", "N", "N", "N", "N", "N", "N", "Al", "Al", "Al", "Al", "Al", "Al", "Al", "N", "N", "N", "N", "N", "N", "N", "Ta", "Ta", "Ta", "Ta", "Ta", "Ta", "Ta", "N", "Ta", "Ta", "Ta", "Ta", "Ta", "Ta", "Ta", "Ta", "Ta", "Ta", "Ta", "Ta", "Ta", "Ta", "Ta", "Ta", "Ta", "Ta", "Ta", "Ta", "Ta", "Ta", "Ta", "Ta", "Ta", "Ta", "Ta", "Ta"], "cartesian_positions_angstrom": [[-5.02, 0.728, -15.096], [-9.348, 2.428, -15.132], [-10.722, 4.786, -15.129], [-6.377, 3.188, -15.028], [-2.255, 1.257, -15.007], [-0.874, 4.194, -15.0], [-12.092, 1.717, -15.006], [-3.636, 3.735, -14.962], [-7.895, 0.058, -14.888], [-9.457, 3.866, -13.47], [-7.791, 0.588, -12.85], [-7.929, 2.604, -12.713], [-5.982, 5.222, -12.596], [-4.484, 2.342, -12.641], [-11.163, 2.988, -12.616], [-9.816, 0.308, -12.588], [-1.582, 2.693, -12.524], [-2.988, 5.347, -12.521], [-0.107, 0.092, -12.508], [-7.86, 2.739, -10.615], [-4.708, 2.677, -10.581], [-6.257, 5.392, -10.541], [-9.475, 0.04, -10.547], [-11.016, 2.781, -10.537], [-3.13, 5.396, -10.469], [-1.572, 2.724, -10.468], [-0.022, 0.033, -10.459], [-7.882, 4.556, -9.904], [-6.296, 1.79, -9.904], [-9.437, 1.863, -9.866], [-4.707, 4.474, -9.836], [-3.145, 1.781, -9.835], [-12.56, 1.85, -9.817], [-11.015, 4.578, -9.82], [-1.56, 4.529, -9.784], [-7.871, 4.543, -7.948], [-6.295, 1.81, -7.95], [-9.436, 1.829, -7.926], [-4.718, 4.519, -7.905], [-3.147, 1.805, -7.9], [-11.008, 4.55, -7.89], [-12.575, 1.825, -7.885], [-1.568, 4.537, -7.864], [-6.298, 5.443, -7.334], [-7.86, 2.731, -7.332], [-9.43, 0.01, -7.319], [-4.727, 2.708, -7.31], [-11.002, 2.733, -7.298], [-3.153, 5.438, -7.295], [-1.575, 2.718, -7.289], [0.005, 0.007, -7.287], [-9.432, 0.006, -5.442], [-11.005, 2.728, -5.427], [-6.295, 5.448, -5.453], [-7.862, 2.727, -5.452], [-3.152, 5.445, -5.426], [-4.724, 2.719, -5.436], [0.0, 0.003, -5.419], [-1.577, 2.72, -5.421], [-11.003, 4.546, -4.748], [-12.579, 1.82, -4.744], [-7.863, 4.541, -4.756], [-9.431, 1.82, -4.752], [-4.726, 4.537, -4.753], [-6.296, 1.813, -4.754], [-1.575, 4.54, -4.746], [-3.151, 1.814, -4.746], [-11.009, 4.54, -2.798], [-12.582, 1.816, -2.798], [-7.864, 4.54, -2.798], [-9.436, 1.816, -2.798], [-4.718, 4.54, -2.798], [-6.291, 1.816, -2.798], [-1.573, 4.54, -2.798], [-3.145, 1.816, -2.798], [-9.436, 0.0, -2.226], [-11.009, 2.724, -2.226], [-6.291, 5.448, -2.226], [-7.864, 2.724, -2.226], [-3.145, 5.448, -2.226], [-4.718, 2.724, -2.226], [0.0, 0.0, -2.226], [-1.573, 2.724, -2.226], [-9.436, 0.0, -0.334], [-11.009, 2.724, -0.334], [-6.291, 5.448, -0.334], [-7.864, 2.724, -0.334], [-3.145, 5.448, -0.334], [-4.718, 2.724, -0.334], [0.0, 0.0, -0.334], [-1.573, 2.724, -0.334], [-11.009, 4.54, 0.334], [-12.582, 1.816, 0.334], [-7.864, 4.54, 0.334], [-9.436, 1.816, 0.334], [-4.718, 4.54, 0.334], [-6.291, 1.816, 0.334], [-1.573, 4.54, 0.334], [-3.145, 1.816, 0.334], [-11.009, 4.54, 2.3], [-12.582, 1.816, 2.3], [-7.864, 4.54, 2.3], [-9.436, 1.816, 2.3], [-4.718, 4.54, 2.3], [-6.291, 1.816, 2.3], [-1.573, 4.54, 2.3], [-3.145, 1.816, 2.3], [-9.436, 0.0, 2.872], [-11.009, 2.724, 2.872], [-6.291, 5.448, 2.872], [-7.864, 2.724, 2.872], [-3.145, 5.448, 2.872], [-4.718, 2.724, 2.872], [0.0, 0.0, 2.872], [-1.573, 2.724, 2.872], [-9.434, 0.001, 4.775], [-11.007, 2.719, 4.775], [-6.308, 5.458, 4.773], [-7.864, 2.726, 4.779], [-3.151, 5.45, 4.843], [-4.737, 2.724, 4.768], [0.018, 0.002, 4.771], [-1.563, 2.717, 4.767], [-10.988, 4.53, 5.425], [-12.565, 1.812, 5.43], [-7.874, 4.538, 5.439], [-9.432, 1.812, 5.435], [-4.775, 4.527, 5.391], [-6.309, 1.816, 5.446], [-1.527, 4.526, 5.371], [-3.154, 1.869, 5.384], [-3.15, 0.009, 7.496], [-11.0, 4.519, 7.391], [-7.848, 4.537, 7.408], [-9.429, 1.803, 7.407], [-6.28, 1.825, 7.414], [-0.012, 1.808, 7.401], [-1.566, 4.533, 7.378], [-4.733, 4.542, 7.406], [-3.159, 1.843, 7.396], [-12.558, 5.432, 7.942], [-11.002, 2.702, 7.978], [-1.574, 2.726, 7.967], [-9.428, 5.431, 7.978], [-7.864, 2.724, 7.993], [-6.303, 0.021, 8.006], [-4.735, 2.736, 8.017], [-12.571, 5.363, 9.821], [-9.424, 5.382, 9.859], [-1.647, 2.736, 9.853], [-11.021, 2.644, 9.869], [-7.847, 2.73, 9.882], [-6.282, 0.063, 9.891], [-4.723, 2.798, 9.904], [-1.355, 0.987, 10.772], [-12.48, 3.586, 10.913], [-3.158, 3.668, 10.953], [-9.438, 3.564, 10.94], [-6.389, 3.714, 10.976], [-10.93, 0.81, 10.942], [-7.933, 0.912, 10.962], [-3.161, 0.188, 10.973], [-4.947, 1.086, 11.037], [-2.896, 0.408, 13.232], [-0.088, 1.187, 13.259], [-11.19, 4.251, 13.302], [-9.766, 1.79, 13.316], [-8.378, 4.731, 13.329], [-6.987, 2.249, 13.357], [-1.468, 3.525, 13.384], [-4.249, 2.824, 13.422], [-5.662, 5.244, 13.452], [-2.127, 1.959, 15.679], [-0.716, 5.027, 15.672], [-11.904, 2.631, 15.666], [-4.914, 1.346, 15.757], [-3.503, 4.388, 15.722], [-7.718, 0.796, 15.724], [-6.317, 3.781, 15.739], [-10.506, 0.215, 15.692], [-9.117, 3.237, 15.714], [-2.815, 0.442, 18.084], [-1.41, 3.45, 18.053], [-0.02, 1.042, 18.001], [-5.617, 5.326, 18.115], [-4.21, 2.882, 18.092], [-8.414, 4.75, 18.084], [-7.008, 2.341, 18.1], [-11.18, 4.119, 18.045], [-9.813, 1.706, 18.089]]}, "structure_relaxed_in_r2scan": {"lattice_angstrom": [[0.0, 5.448, 0.0], [-12.582, 0.0, 0.0], [-2.542, 0.219, 35.394]], "species": ["Ta", "Ta", "Ta", "Ta", "Ta", "Ta", "Ta", "Ta", "Ta", "N", "N", "Ta", "Ta", "Ta", "Ta", "Ta", "Ta", "Ta", "Ta", "N", "N", "N", "N", "N", "N", "N", "N", "Ga", "Ga", "Ga", "Ga", "Ga", "Ga", "Ga", "Ga", "N", "N", "N", "N", "N", "N", "N", "N", "Al", "Al", "Al", "Al", "Al", "Al", "Al", "Al", "N", "N", "N", "N", "N", "N", "N", "N", "Ga", "Ga", "Ga", "Ga", "Ga", "Ga", "Ga", "Ga", "N", "N", "N", "N", "N", "N", "N", "N", "Al", "Al", "Al", "Al", "Al", "Al", "Al", "Al", "N", "N", "N", "N", "N", "N", "N", "N", "Ga", "Ga", "Ga", "Ga", "Ga", "Ga", "Ga", "Ga", "N", "N", "N", "N", "N", "N", "N", "N", "Al", "Al", "Al", "Al", "Al", "Al", "Al", "Al", "N", "N", "N", "N", "N", "N", "N", "N", "Ga", "Ga", "Ga", "Ga", "Ga", "Ga", "Ga", "Ga", "Al", "N", "N", "N", "N", "N", "N", "N", "N", "Al", "Al", "Al", "Al", "Al", "Al", "Al", "N", "N", "N", "N", "N", "N", "N", "Ta", "Ta", "Ta", "Ta", "Ta", "Ta", "Ta", "N", "Ta", "Ta", "Ta", "Ta", "Ta", "Ta", "Ta", "Ta", "Ta", "Ta", "Ta", "Ta", "Ta", "Ta", "Ta", "Ta", "Ta", "Ta", "Ta", "Ta", "Ta", "Ta", "Ta", "Ta", "Ta", "Ta", "Ta", "Ta"], "cartesian_positions_angstrom": [[-4.962, 0.585, -15.131], [-9.338, 2.341, -15.112], [-10.756, 4.723, -15.108], [-6.323, 2.987, -14.879], [-2.216, 1.187, -15.017], [-0.873, 4.146, -14.975], [-12.089, 1.689, -15.024], [-3.587, 3.635, -14.955], [-7.891, -0.097, -14.848], [-9.467, 3.852, -13.52], [-7.793, 0.531, -12.794], [-8.011, 2.537, -12.702], [-5.968, 5.254, -12.608], [-4.458, 2.225, -12.677], [-11.185, 2.947, -12.588], [-9.85, 0.309, -12.619], [-1.57, 2.624, -12.536], [-2.946, 5.369, -12.51], [-0.089, 0.176, -12.503], [-7.85, 2.755, -10.58], [-4.703, 2.689, -10.59], [-6.248, 5.402, -10.516], [-9.471, 0.044, -10.528], [-11.024, 2.786, -10.498], [-3.128, 5.391, -10.453], [-1.575, 2.73, -10.461], [-0.018, 0.026, -10.446], [-7.877, 4.57, -9.907], [-6.282, 1.803, -9.918], [-9.434, 1.864, -9.882], [-4.705, 4.476, -9.839], [-3.152, 1.785, -9.86], [-12.57, 1.848, -9.824], [-11.008, 4.588, -9.828], [-1.555, 4.528, -9.794], [-7.869, 4.549, -7.929], [-6.293, 1.817, -7.933], [-9.436, 1.833, -7.909], [-4.718, 4.521, -7.888], [-3.149, 1.808, -7.889], [-11.009, 4.553, -7.871], [-12.578, 1.824, -7.867], [-1.568, 4.538, -7.852], [-6.296, 5.449, -7.34], [-7.86, 2.734, -7.339], [-9.43, 0.014, -7.324], [-4.725, 2.71, -7.313], [-11.002, 2.735, -7.305], [-3.151, 5.442, -7.304], [-1.577, 2.718, -7.296], [0.004, 0.007, -7.291], [-9.431, 0.007, -5.43], [-11.005, 2.728, -5.417], [-6.292, 5.45, -5.442], [-7.86, 2.729, -5.441], [-3.15, 5.446, -5.418], [-4.722, 2.72, -5.425], [0.001, 0.002, -5.408], [-1.576, 2.721, -5.412], [-11.002, 4.545, -4.755], [-12.579, 1.82, -4.751], [-7.861, 4.542, -4.762], [-9.43, 1.821, -4.759], [-4.725, 4.538, -4.76], [-6.295, 1.814, -4.76], [-1.574, 4.54, -4.753], [-3.15, 1.814, -4.752], [-11.009, 4.54, -2.798], [-12.582, 1.816, -2.798], [-7.864, 4.54, -2.798], [-9.436, 1.816, -2.798], [-4.718, 4.54, -2.798], [-6.291, 1.816, -2.798], [-1.573, 4.54, -2.798], [-3.145, 1.816, -2.798], [-9.436, 0.0, -2.226], [-11.009, 2.724, -2.226], [-6.291, 5.448, -2.226], [-7.864, 2.724, -2.226], [-3.145, 5.448, -2.226], [-4.718, 2.724, -2.226], [0.0, 0.0, -2.226], [-1.573, 2.724, -2.226], [-9.436, 0.0, -0.334], [-11.009, 2.724, -0.334], [-6.291, 5.448, -0.334], [-7.864, 2.724, -0.334], [-3.145, 5.448, -0.334], [-4.718, 2.724, -0.334], [0.0, 0.0, -0.334], [-1.573, 2.724, -0.334], [-11.009, 4.54, 0.334], [-12.582, 1.816, 0.334], [-7.864, 4.54, 0.334], [-9.436, 1.816, 0.334], [-4.718, 4.54, 0.334], [-6.291, 1.816, 0.334], [-1.573, 4.54, 0.334], [-3.145, 1.816, 0.334], [-11.009, 4.54, 2.3], [-12.582, 1.816, 2.3], [-7.864, 4.54, 2.3], [-9.436, 1.816, 2.3], [-4.718, 4.54, 2.3], [-6.291, 1.816, 2.3], [-1.573, 4.54, 2.3], [-3.145, 1.816, 2.3], [-9.436, 0.0, 2.872], [-11.009, 2.724, 2.872], [-6.291, 5.448, 2.872], [-7.864, 2.724, 2.872], [-3.145, 5.448, 2.872], [-4.718, 2.724, 2.872], [0.0, 0.0, 2.872], [-1.573, 2.724, 2.872], [-9.444, -0.003, 4.765], [-11.016, 2.72, 4.767], [-6.298, 5.451, 4.762], [-7.871, 2.724, 4.763], [-3.152, 5.451, 4.763], [-4.725, 2.728, 4.762], [-0.006, -0.002, 4.766], [-1.579, 2.724, 4.765], [-11.015, 4.536, 5.433], [-12.59, 1.814, 5.432], [-7.869, 4.539, 5.429], [-9.441, 1.813, 5.432], [-4.726, 4.545, 5.426], [-6.297, 1.819, 5.427], [-1.582, 4.541, 5.429], [-3.155, 1.82, 5.426], [-3.168, 0.015, 7.957], [-11.024, 4.528, 7.396], [-7.869, 4.539, 7.387], [-9.443, 1.807, 7.392], [-6.299, 1.825, 7.385], [-0.023, 1.809, 7.396], [-1.597, 4.541, 7.391], [-4.732, 4.553, 7.384], [-3.168, 1.826, 7.385], [-12.602, 5.435, 7.961], [-11.022, 2.705, 7.962], [-1.599, 2.725, 7.96], [-9.444, 5.436, 7.966], [-7.872, 2.724, 7.966], [-6.304, 0.013, 7.959], [-4.736, 2.744, 7.959], [-12.623, 5.4, 9.858], [-9.415, 5.386, 9.852], [-1.638, 2.733, 9.857], [-11.017, 2.645, 9.851], [-7.834, 2.71, 9.855], [-6.276, 0.041, 9.853], [-4.726, 2.797, 9.861], [-1.487, 0.941, 10.885], [-12.49, 3.585, 10.888], [-3.103, 3.72, 10.89], [-9.397, 3.543, 10.927], [-6.297, 3.668, 10.91], [-10.932, 0.812, 10.914], [-7.855, 0.878, 10.934], [-3.185, 0.065, 9.858], [-4.719, 0.983, 10.872], [-2.781, 0.451, 13.358], [0.04, 1.206, 13.287], [-11.096, 4.222, 13.261], [-9.661, 1.755, 13.285], [-8.266, 4.708, 13.312], [-6.881, 2.207, 13.332], [-1.391, 3.578, 13.318], [-4.142, 2.78, 13.368], [-5.509, 5.183, 13.349], [-1.987, 1.946, 15.706], [-0.593, 5.013, 15.683], [-11.772, 2.602, 15.659], [-4.778, 1.314, 15.7], [-3.387, 4.346, 15.727], [-7.598, 0.749, 15.696], [-6.2, 3.751, 15.698], [-10.372, 0.173, 15.673], [-8.984, 3.189, 15.696], [-2.7, 0.432, 18.035], [-1.278, 3.45, 18.002], [0.116, 1.015, 17.977], [-5.503, 5.3, 18.046], [-4.089, 2.869, 18.044], [-8.298, 4.705, 18.028], [-6.89, 2.31, 18.034], [-11.05, 4.075, 18.001], [-9.674, 1.66, 18.072]]}}, {"contact_face": "(211)", "contact_strains_percent": [0.9, -4.8], "area_angstrom2": 25.7, "formula": "Al12Ga11N27Ta16", "electron_barrier_eV": 1.35, "hole_barrier_eV": 2.84, "interface_energy_J_per_m2": -0.91, "rough_electron_barrier_at_the_opposite_face_eV": 1.84, "k_mesh": [6, 6, 1], "largest_force_eV_per_angstrom": 0.075, "relaxation_settled": true, "thickest_mixed_layer_angstrom": 1.8, "contact_atoms": 16, "contact_atoms_over_3.6_angstrom_from_the_semiconductors": 4, "structure_from_the_learned_potential": {"lattice_angstrom": [[0.0, 5.448, 0.0], [-4.718, -2.724, 0.0], [2.223, 3.183, 31.879]], "species": ["Ta", "Ta", "Ta", "Ta", "N", "N", "Ta", "Ga", "Ga", "N", "N", "N", "Al", "Al", "Al", "N", "N", "N", "Ga", "Ga", "Ga", "N", "N", "N", "Al", "Al", "Al", "N", "N", "N", "Ga", "Ga", "Ga", "N", "N", "N", "Al", "Al", "Al", "N", "N", "N", "Ga", "Ga", "Ga", "N", "N", "Al", "Al", "Al", "N", "N", "N", "N", "Ta", "Ta", "Ta", "N", "Ta", "Ta", "Ta", "Ta", "Ta", "Ta", "Ta", "Ta"], "cartesian_positions_angstrom": [[-3.122, 2.003, -13.6], [-3.12, -0.785, -13.397], [-1.006, 0.792, -12.039], [-0.528, 3.471, -11.945], [-3.111, 0.745, -11.917], [-0.229, 5.18, -10.462], [-3.098, 1.9, -10.168], [-4.532, -0.772, -9.8], [-2.003, -1.005, -9.728], [-3.129, 1.83, -8.024], [-0.006, 1.809, -7.872], [-1.579, 4.532, -7.82], [-4.714, 2.712, -7.339], [-3.144, 0.022, -7.298], [-1.577, 2.716, -7.298], [-3.152, 0.015, -5.428], [0.01, -0.003, -5.451], [-1.581, 2.713, -5.426], [-4.719, -0.912, -4.755], [-1.572, 4.542, -4.764], [-3.151, 1.82, -4.739], [-4.718, -0.908, -2.798], [-1.573, 4.54, -2.798], [-3.145, 1.816, -2.798], [-3.145, 0.0, -2.226], [0.0, 0.0, -2.226], [-1.573, 2.724, -2.226], [-3.145, 0.0, -0.334], [0.0, 0.0, -0.334], [-1.573, 2.724, -0.334], [-4.718, -0.908, 0.334], [-1.573, 4.54, 0.334], [-3.145, 1.816, 0.334], [-4.718, -0.908, 2.3], [-1.573, 4.54, 2.3], [-3.145, 1.816, 2.3], [-3.145, 0.0, 2.872], [0.0, 0.0, 2.872], [-1.573, 2.724, 2.872], [-3.146, -0.004, 4.773], [-0.004, 0.002, 4.779], [-1.572, 2.728, 4.778], [-4.717, -0.905, 5.424], [-1.576, 4.543, 5.426], [-3.145, 1.813, 5.405], [-3.145, 1.806, 7.37], [0.003, 1.819, 7.415], [-4.692, 2.716, 7.932], [-1.596, 2.709, 7.939], [-3.151, 0.022, 7.971], [-1.578, 4.544, 7.428], [-4.657, 2.698, 9.831], [-1.627, 2.683, 9.837], [-3.161, 0.086, 9.899], [-1.529, -0.84, 10.66], [-0.053, 1.878, 10.736], [-3.163, 1.8, 11.327], [-3.253, -1.945, 12.48], [-0.962, 3.371, 13.058], [-0.812, 0.636, 13.05], [-3.245, -0.454, 14.048], [-3.251, 2.243, 14.351], [-0.912, 4.169, 15.686], [-0.866, 1.454, 15.707], [-3.263, 0.521, 17.03], [-3.245, 3.242, 17.082]]}, "structure_relaxed_in_r2scan": {"lattice_angstrom": [[0.0, 5.448, 0.0], [-4.718, -2.724, 0.0], [2.156, 3.348, 31.847]], "species": ["Ta", "Ta", "Ta", "Ta", "N", "N", "Ta", "Ga", "Ga", "N", "N", "N", "Al", "Al", "Al", "N", "N", "N", "Ga", "Ga", "Ga", "N", "N", "N", "Al", "Al", "Al", "N", "N", "N", "Ga", "Ga", "Ga", "N", "N", "N", "Al", "Al", "Al", "N", "N", "N", "Ga", "Ga", "Ga", "N", "N", "Al", "Al", "Al", "N", "N", "N", "N", "Ta", "Ta", "Ta", "N", "Ta", "Ta", "Ta", "Ta", "Ta", "Ta", "Ta", "Ta"], "cartesian_positions_angstrom": [[-3.043, 1.927, -13.569], [-3.08, -0.864, -13.337], [-0.887, 0.705, -12.033], [-0.496, 3.388, -11.946], [-3.034, 0.659, -11.879], [-0.246, 5.065, -10.411], [-3.076, 1.898, -10.232], [-4.552, -0.758, -9.77], [-1.99, -1.0, -9.704], [-3.126, 1.828, -8.019], [-0.008, 1.819, -7.843], [-1.579, 4.536, -7.787], [-4.705, 2.714, -7.347], [-3.142, 0.033, -7.306], [-1.588, 2.718, -7.304], [-3.152, 0.018, -5.414], [0.013, -0.003, -5.437], [-1.581, 2.715, -5.412], [-4.718, -0.911, -4.766], [-1.571, 4.544, -4.776], [-3.149, 1.821, -4.744], [-4.718, -0.908, -2.798], [-1.573, 4.54, -2.798], [-3.145, 1.816, -2.798], [-3.145, 0.0, -2.226], [0.0, 0.0, -2.226], [-1.573, 2.724, -2.226], [-3.145, 0.0, -0.334], [0.0, 0.0, -0.334], [-1.573, 2.724, -0.334], [-4.718, -0.908, 0.334], [-1.573, 4.54, 0.334], [-3.145, 1.816, 0.334], [-4.718, -0.908, 2.3], [-1.573, 4.54, 2.3], [-3.145, 1.816, 2.3], [-3.145, 0.0, 2.872], [0.0, 0.0, 2.872], [-1.573, 2.724, 2.872], [-3.145, -0.006, 4.764], [-0.004, 0.0, 4.77], [-1.57, 2.725, 4.769], [-4.715, -0.907, 5.432], [-1.576, 4.54, 5.435], [-3.146, 1.811, 5.411], [-3.146, 1.807, 7.36], [0.004, 1.818, 7.403], [-4.694, 2.715, 7.947], [-1.594, 2.707, 7.95], [-3.15, 0.022, 7.983], [-1.577, 4.542, 7.412], [-4.654, 2.69, 9.827], [-1.62, 2.666, 9.831], [-3.152, 0.085, 9.893], [-1.521, -0.853, 10.684], [-0.034, 1.872, 10.77], [-3.132, 1.808, 11.286], [-3.226, -1.937, 12.447], [-0.931, 3.377, 13.046], [-0.822, 0.648, 13.028], [-3.235, -0.411, 13.971], [-3.246, 2.288, 14.358], [-0.895, 4.205, 15.661], [-0.852, 1.476, 15.687], [-3.254, 0.571, 16.997], [-3.213, 3.268, 17.052]]}}], "notes_on_the_results": {"notes": ["in cell 3 one or more of the contact's atoms have at least four N neighbours, as in their nitride, which the mixed layer's thickness can miss; the barrier is that of this reacted interface", "in cells 1, 2 and 3 the two interfaces together hold much more N than the semiconductor's formula gives, as the search could add and remove atoms; a real contact with less N to draw on could have another barrier", "in 1 of its 3 cells the two crystals have mixed, so the interface isn't abrupt: the barrier there is that of the mixed layer found, and not of the contact's own crystal and face, and the interface energy includes the heat of that reaction, as far as this thin cell and short search let it go", "the search could add or remove atoms at the chemical potentials given, as if from a reservoir, and the interface energy includes what that gained; had the two crystals been their only source, with pure elements left over or the alloy's proportions shifted, the same cells would give 0.04 J/m², or less if those elements reacted in turn"]}, "run_times": ["structure search with the learned potential PET-MAD, 5 runs (65 to 190 atoms): 278 to 684 s each on 16 vCPUs (Intel Xeon).", "r²SCAN relaxation in our DFT code, 3 runs (66 to 190 atoms): 106 to 1,540 s each on 16 vCPUs (AMD EPYC).", "r²SCAN single point in our DFT code (181 atoms): 696 s on 16 vCPUs (AMD EPYC).", "r²SCAN single point in our DFT code, 2 runs (66 to 190 atoms): 41 to 213 s each on 16 vCPUs (AMD EPYC)."]}